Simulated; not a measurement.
{"formula": "RuSbS", "space_group": "P2_1/c", "property": "Seebeck coefficient against doping and temperature", "of": {"carriers": "electrons"}, "method": {"name": "Boltzmann equation at a constant relaxation time, on HSE06's bands with spin–orbit coupling, as our own script fitted them to its levels and r²SCAN's", "program": "The DFT code and BoltzTraP2 26.3.1"}, "notes": ["BoltzTraP2 interpolated the bands from 345 k-points that symmetry leaves distinct, and misses further points near the edges by about 3 meV.", "Each mass is that of one parabolic band with as many electrons and the same conductivity or Seebeck coefficient.", "The values without an axis are for grains of all orientations side by side. In so low a symmetry the axes are the conductivity's principal ones, which are found anew at each doping and temperature.", "While one sign of carrier conducts, the coefficient depends on how the relaxation time changes with energy, and not on its length. The second set of values has scattering in proportion to the density of states, which in doped crystals missed measurements by more, nearly always falling short, and sometimes had the wrong sign.", "Doping only moves the Fermi level in the static crystal's bands, which is crude at 10²¹ per cm³. Phonon drag and polarons are left out, and whether the crystal can be so doped or so heated isn't calculated."], "caution": "Some of these results are doubtful; see the notes after them.", "structure": {"cell": {"a": 6.221, "b": 6.158, "c": 6.232, "beta": 111.59}, "sites": [["Ru", "4e", 0.204, 0.0124, 0.1974], ["Sb", "4e", 0.3506, 0.6287, 0.1291], ["S", "4e", 0.1471, 0.1321, 0.8204]], "relaxed_in": "r²SCAN", "starting_structure": "a calculated one from the Materials Project"}, "values": {"net_doping_per_cm3": [1e+18, 1e+19, 1e+20, 1e+21], "seebeck_coefficient_microvolt_per_K": {"300 K": [-605, -408, -225, -118], "600 K": [-750, -552, -358, -189], "900 K": [-808, -616, -419, -230]}, "seebeck_coefficient_with_scattering_by_density_of_states_microvolt_per_K": {"300 K": [-526, -329, -146, -27], "600 K": [-639, -441, -248, -94], "900 K": [-706, -524, -329, -160]}, "seebeck_coefficient_by_axis_microvolt_per_K": {"best conducting": {"300 K": [-581, -384, -197, -132], "600 K": [-754, -557, -371, -202], "900 K": [-822, -628, -431, -238]}, "second": {"300 K": [-627, -431, -247, -77], "600 K": [-725, -526, -324, -157], "900 K": [-780, -587, -391, -212]}, "third": {"300 K": [-634, -438, -260, -148], "600 K": [-782, -584, -389, -203], "900 K": [-820, -630, -432, -236]}}, "conductivity_over_relaxation_time_1e18_per_ohm_m_s": {"300 K": [0.014, 0.14, 1.4, 12], "600 K": [0.012, 0.12, 1.2, 11], "900 K": [0.011, 0.11, 1.0, 10]}, "conductivity_over_relaxation_time_by_axis_1e18_per_ohm_m_s": {"best conducting": {"300 K": [0.022, 0.21, 2.0, 15], "600 K": [0.015, 0.15, 1.5, 15], "900 K": [0.014, 0.14, 1.4, 13]}, "second": {"300 K": [0.013, 0.13, 1.3, 12], "600 K": [0.013, 0.13, 1.3, 10], "900 K": [0.0099, 0.098, 0.97, 8.5]}, "third": {"300 K": [0.0071, 0.071, 0.72, 9.7], "600 K": [0.0084, 0.084, 0.85, 9.0], "900 K": [0.0082, 0.081, 0.81, 8.1]}}, "undoped_seebeck_coefficient_microvolt_per_K": {"900 K": 411}, "undoped_seebeck_coefficient_with_scattering_by_density_of_states_microvolt_per_K": {"900 K": 685}, "undoped_seebeck_coefficient_by_axis_microvolt_per_K": {"best conducting": {"900 K": 443}, "second": {"900 K": 548}, "third": {"900 K": 177}}, "undoped_conductivity_over_relaxation_time_1e18_per_ohm_m_s": {"900 K": 0.0012}, "undoped_conductivity_over_relaxation_time_by_axis_1e18_per_ohm_m_s": {"best conducting": {"900 K": 0.0015}, "second": {"900 K": 0.0012}, "third": {"900 K": 0.00091}}, "undoped_carriers_of_each_sign_per_cm3": {"900 K": 3.3e+16}, "fermi_level_above_the_conduction_band_bottom_eV": {"300 K": [-0.11, -0.05, 0.01, 0.12], "600 K": [-0.3, -0.18, -0.06, 0.09], "900 K": [-0.52, -0.34, -0.16, 0.04]}, "conductivity_mass_in_electron_masses": {"300 K": [2.0, 2.0, 2.1, 2.3], "600 K": [2.3, 2.3, 2.4, 2.5], "900 K": [2.7, 2.7, 2.7, 2.8]}, "seebeck_mass_in_electron_masses": {"300 K": [2.4, 2.4, 2.6, 4.4], "600 K": [3.6, 3.7, 3.8, 4.4], "900 K": [4.0, 4.0, 4.0, 4.1]}, "highest_power_factor_over_relaxation_time_1e10_W_per_m_K2_s": {"300 K": 17, "600 K": 40, "900 K": 53}, "doping_at_that_power_factor_per_cm3": {"300 K": 1e+21, "600 K": 1e+21, "900 K": 1e+21}, "seebeck_coefficient_at_that_power_factor_microvolt_per_K": {"300 K": -118, "600 K": -189, "900 K": -230}, "gap_of_these_bands_eV": 1.49}, "ground_state": {"method": "r²SCAN", "program": "dft", "energy_above_hull_meV_per_atom": 0, "magnetic_order": "none"}, "notes_on_the_results": {"notes": ["The bands are r²SCAN's, corrected by a fit to HSE06's own levels at 51 k-points. Near the edges the fit misses a point that is left out of it by about 12 meV, on average.", "The bands have a gap of 1.49 eV, against a gap of 1.05 eV in r²SCAN with spin–orbit coupling.", "Within 0.3 eV of their bottom, the conduction bands have minima at Γ (one valley), at the zone-boundary point k = (0.5, 0.5, −0.5) (one valley, 0.13 eV higher), at a point near k = (0.25, 0.28, 0.24) (4 valleys, 0.13 eV higher), at a point near k = (0.57, 0.5, −0.35) (2 valleys, 0.20 eV higher) and further off at other points. Here k is in the reciprocal axes of the conventional cell. Valleys with a barrier of under 15 meV between them count as one.", "At 900 K and light doping, the undoped crystal's own electrons and holes shrink the second set's values, which then hang on the gap.", "The undoped values hang on the gap, and the coefficient above all on the assumption that electrons and holes have the same relaxation time. At 900 K they hold only for a perfect crystal, since a real one's defects can outnumber so few carriers. At 300 and 600 K the gap is too wide for the sums to give them.", "The highest power factor is sought among the dopings of 10¹⁷ to 10²¹ per cm³ that give the coefficient the carriers' own sign, and leave the Fermi level within 0.5 eV of the gap. At 300, 600 and 900 K it is still rising at one of those limits.", "The remaining notes are on the crystal's structure and ground state.", "Without spin–orbit coupling, a narrow gap in r²SCAN of a compound of Sb, Te, Hg or Tl can be too wide as well as too narrow."], "on_the_method": {"known_error": "In our only tests with gaps over 1 eV in r²SCAN, on three oxides and TiCoSb, whose gaps reach 2.2 eV, it fell short of all 14 measured coefficients, typically by a third."}}, "run_times": {"this_property": ["r²SCAN+SOC single point with band energies, 8 runs (12 atoms, 40 k-points): from 13 s (bands at 14 k-points) to 36 s (bands at 93 k-points) on 16 vCPUs (AMD EPYC), summing to 3.1 min.", "Gaussian-process model of a hybrid's correction to the bands, 4 runs: 2 to 3 s each on 4 vCPUs (AMD EPYC), summing to 10 s.", "HSE06+SOC single point with band energies, 3 runs (12 atoms, 20 k-points, light settings): from 2.3 min (bands at 12 k-points) to 3.5 min (bands at 18 k-points) on 16 vCPUs (AMD EPYC), summing to 8.4 min.", "BoltzTraP2, band interpolation and Boltzmann transport (12 atoms, 12 bands, 345 irreducible k-points): 7 s on 4 vCPUs (AMD EPYC).", "BoltzTraP2, band interpolation and search for valleys (12 atoms, 12 bands, 345 irreducible k-points): 5 s on 4 vCPUs (AMD EPYC).", "Together these used 3.1 vCPU-hours."]}}